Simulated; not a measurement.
{"material": "amorphous SiO₂/largely crystalline HfO₂ with an oxide layer of 75% Lu and 25% Ca", "family": "dipole layers between amorphous silica and largely crystalline hafnia", "design": {"dopant": "Ca", "codopant": "Lu", "share": 75}, "added_cations_1e14_per_cm2": {"Ca": 1.81, "Lu": 5.44}, "method": "Learned potentials made this structure. NEP89 quenched the two films, and PET-MAD relaxed them, and then, with every mass set to 25 u, melted the middle of the stack at 5000 K, held it at 3200 K for 4.5 ps, cooled it to 1400 K in 9 ps and then to 100 K, and relaxed it. r²SCAN at 500 eV (PAW, Γ point, dipole correction) then relaxed it for up to 12 steps, towards 0.12 eV/Å. Atoms tagged 0 stayed where the potentials put them, and those tagged 2 moved as one body. The undoped stacks' and crystalline oxides' values were calculated beforehand in the DFT code, with the same PAW files. A threshold shift is the vacuum step of a blank, which is the same stack with a layer of HfO₂, less this stack's.", "check_against_measurements": "This method missed its check: for six elements, differences between mean shifts were 0.32 V off, where 0.25 was allowed and predicting no change gives 0.44. That supports a large change's direction, and not its size. The other quantities are unchecked. No measured shift was compared for Ca. No measured shift was compared for Lu.", "limits": "There is no silicon channel, gate metal or fixed charge, and the layer was put at the interface by hand. The potentials have no explicit long-range electrostatics. PET-MAD's energies favour large dipoles more than r²SCAN's do, so it probably exaggerates differences between layers. The slab's free faces can set its gap. The melt's height is fixed by an assumed volume for each oxide, which the added thickness mostly repeats.", "note": "This is one small glass. Its step scatters from glass to glass by 0.6 to 1.2 V, depending on the layer, so only the mean of many is a prediction. A state's shares are as the DFT code divides it among the atoms, and another division would give other shares.", "zero_of_the_shifts": "The blank only adds HfO₂ to HfO₂, which should shift nothing, yet its vacuum step lies 0.26 ± 0.05 V from that of the stack with no layer, for an unknown cause. So the zero of these shifts is unsure by about that much, and those from the blank were mostly more negative than the measured ones.", "threshold_shift_of_all_cells_V": {"mean": -0.442, "standard_error": 0.078, "cells": 128, "mean_from_the_stack_with_no_layer": -0.178}, "r2SCAN": {"vacuum_step_hafnia_less_silica_eV": -2.143, "slab_gap_eV": 3.43, "highest_filled_state_shares": {"Si": 0.04, "O": 0.94, "Hf": 0.0, "Ca": 0.02, "Lu": 0.0}, "lowest_empty_state_shares": {"Si": 0.0, "O": 0.4, "Hf": 0.6, "Ca": 0.0, "Lu": 0.0}, "threshold_shift_V": 0.663, "largest_force_left_eV_per_angstrom": 2.665, "dopants": {"Ca": {"effective_coordination_number": 4.69, "oxygen_bond_angstrom": 2.341, "share_of_its_oxygens_on_Si": 0.73, "share_of_its_oxygens_on_Hf": 0.36}, "Lu": {"effective_coordination_number": 5.36, "oxygen_bond_angstrom": 2.218, "share_of_its_oxygens_on_Si": 0.58, "share_of_its_oxygens_on_Hf": 0.54}}, "Si_O_Si_bridges": 39, "oxygens_on_one_Si": 19, "O_O_bonds": 0}, "structure_from_the_learned_potentials": {"cell_angstrom": [10.5, 10.5, 29.0], "elements": "Si O Si O O O O O O Si O O Si O O O Si O O O Si O O O Si O O O O O Si O Si Si Si Si Si Si O O O O O Si Si O O O Si O O Si O Si Si O O Si O Si O O O O Si O O O O O Si O O Hf O O O O O O O O Hf Hf O Hf O O Hf O O O O O O O O O Hf Hf Hf Hf Hf Hf Hf O Hf O O O O O Hf Hf Hf Hf O O O Hf O O O Hf O O O Hf O O O O O Hf Hf O O O O Hf O Hf O O O Ca O Lu O O Lu O Lu O O Ca O Lu Lu O Lu O O", "tags": "0010100110000100011111110000010100001110001101101101011001100100011011102112212211121121212121122212121112211112112122112222112222121221121212211111111111111111111", "positions_angstrom": [[4.132, 8.754, 5.99], [2.688, 8.373, 5.288], [4.989, 3.731, 16.837], [7.721, 10.191, 6.351], [5.021, 7.7, 14.004], [3.812, 10.216, 6.598], [1.936, 1.716, 6.108], [4.646, 1.816, 10.255], [3.589, 7.975, 9.692], [5.612, 3.394, 6.702], [0.353, 2.418, 8.198], [10.269, 0.332, 6.704], [8.254, 7.881, 8.526], [6.91, 2.911, 10.56], [8.756, 3.938, 7.96], [3.432, 5.638, 8.408], [9.342, 2.672, 8.792], [2.022, 2.262, 10.774], [0.665, 7.978, 13.749], [0.927, 3.471, 13.337], [1.089, 7.298, 12.301], [4.689, 4.398, 10.643], [8.584, 1.726, 12.458], [10.195, 7.2, 11.506], [0.407, 1.832, 6.66], [3.043, 1.366, 8.378], [9.001, 9.326, 8.508], [4.945, 4.82, 6.279], [0.233, 7.231, 5.61], [9.244, 9.683, 11.413], [9.237, 6.753, 6.048], [1.688, 6.307, 10.242], [8.638, 3.799, 6.334], [2.546, 6.866, 9.033], [3.883, 5.871, 6.853], [1.753, 7.31, 6.136], [8.853, 8.119, 11.388], [8.854, 2.682, 16.391], [2.276, 8.388, 11.992], [9.83, 2.774, 5.833], [2.514, 5.866, 5.958], [5.71, 3.415, 8.306], [8.185, 4.259, 12.483], [8.439, 4.785, 13.991], [7.04, 8.724, 6.132], [7.947, 1.375, 16.354], [9.45, 2.933, 10.418], [8.46, 1.379, 8.314], [5.436, 3.222, 9.927], [5.323, 3.824, 18.492], [4.424, 7.41, 6.878], [4.996, 9.218, 13.414], [5.634, 8.903, 5.328], [0.904, 4.934, 13.975], [8.148, 2.951, 11.528], [9.16, 6.843, 7.671], [8.917, 5.226, 5.62], [3.121, 1.365, 9.983], [8.067, 7.521, 10.072], [3.354, 1.25, 6.809], [6.888, 8.104, 7.654], [7.92, 8.005, 12.71], [7.098, 3.296, 6.037], [4.581, 2.198, 6.298], [8.854, 0.055, 7.464], [8.637, 3.602, 15.094], [2.818, 10.37, 10.498], [1.863, 7.658, 7.755], [1.72, 5.849, 12.854], [9.874, 5.577, 14.004], [3.4, 8.945, 10.943], [8.114, 7.74, 5.385], [9.184, 1.422, 23.658], [6.866, 1.217, 18.131], [0.091, 4.781, 19.288], [6.375, 1.42, 23.708], [9.185, 4.925, 23.655], [8.107, 8.286, 20.032], [1.445, 3.171, 21.896], [3.94, 8.421, 23.659], [5.558, 10.172, 17.781], [8.255, 6.716, 17.921], [1.572, 8.494, 18.184], [10.479, 10.169, 23.284], [8.04, 4.895, 20.008], [3.817, 3.008, 19.639], [3.935, 1.427, 23.654], [3.027, 6.875, 17.894], [7.813, 1.422, 22.185], [3.083, 4.975, 19.971], [3.976, 6.67, 21.699], [2.934, 10.239, 17.982], [9.191, 8.423, 23.658], [1.301, 5.358, 15.497], [0.366, 6.848, 17.782], [3.932, 4.925, 23.659], [6.374, 4.92, 23.709], [3.97, 3.178, 21.699], [7.067, 5.11, 18.151], [5.229, 6.671, 23.284], [6.744, 8.375, 18.321], [2.564, 4.923, 22.183], [9.451, 3.178, 19.636], [9.578, 6.694, 19.5], [4.044, 6.839, 19.636], [6.695, 3.172, 21.895], [10.482, 6.672, 23.28], [10.414, 2.579, 16.809], [8.004, 10.03, 18.227], [8.01, 1.481, 19.925], [0.053, 1.534, 19.466], [9.221, 3.17, 21.701], [7.085, 7.81, 14.614], [1.304, 1.326, 17.625], [7.812, 4.922, 22.184], [4.182, 10.271, 19.583], [9.224, 10.17, 21.7], [1.126, 4.922, 23.706], [5.302, 8.58, 19.76], [9.502, 10.151, 19.554], [1.125, 1.42, 23.712], [6.382, 8.423, 23.71], [6.699, 10.171, 21.892], [5.225, 3.172, 23.282], [5.277, 1.492, 19.526], [5.198, 2.139, 16.59], [6.7, 6.673, 21.898], [5.232, 10.17, 23.283], [1.448, 10.172, 21.896], [3.975, 10.168, 21.701], [0.138, 8.414, 19.768], [9.225, 6.673, 21.698], [3.651, 4.492, 16.434], [2.568, 8.423, 22.184], [2.561, 1.422, 22.185], [2.801, 1.311, 20.146], [2.414, 2.953, 18.19], [1.451, 6.673, 21.89], [8.796, 8.656, 15.195], [10.475, 3.17, 23.285], [0.262, 10.08, 17.902], [7.817, 8.422, 22.186], [1.132, 8.42, 23.707], [2.78, 8.468, 20.002], [2.144, 0.949, 15.86], [2.61, 4.491, 11.098], [4.742, 9.213, 11.815], [0.345, 1.874, 12.124], [3.827, 10.047, 14.209], [6.216, 4.672, 16.366], [8.631, 10.205, 13.356], [6.165, 7.846, 16.458], [4.146, 0.358, 16.189], [5.764, 6.438, 18.753], [8.225, 3.324, 17.865], [4.274, 6.615, 15.869], [0.192, 0.424, 13.562], [1.684, 9.777, 14.39], [1.767, 5.002, 17.626], [7.402, 5.87, 14.477], [10.394, 7.301, 15.609], [6.428, 9.826, 13.916], [1.614, 8.522, 16.125]]}, "structure_after_r2SCAN": {"cell_angstrom": [10.5, 10.5, 29.0], "elements": "Si O Si O O O O O O Si O O Si O O O Si O O O Si O O O Si O O O O O Si O Si Si Si Si Si Si O O O O O Si Si O O O Si O O Si O Si Si O O Si O Si O O O O Si O O O O O Si O O Hf O O O O O O O O Hf Hf O Hf O O Hf O O O O O O O O O Hf Hf Hf Hf Hf Hf Hf O Hf O O O O O Hf Hf Hf Hf O O O Hf O O O Hf O O O Hf O O O O O Hf Hf O O O O Hf O Hf O O O Ca O Lu O O Lu O Lu O O Ca O Lu Lu O Lu O O", "tags": "0010100110000100011111110000010100001110001101101101011001100100011011102112212211121121212121122212121112211112112122112222112222121221121212211111111111111111111", "positions_angstrom": [[4.132, 8.754, 5.99], [2.688, 8.373, 5.288], [5.313, 3.322, 16.277], [7.721, 10.191, 6.351], [5.264, 7.177, 13.681], [3.812, 10.216, 6.598], [1.936, 1.716, 6.108], [4.532, 2.026, 10.334], [3.595, 8.017, 9.568], [5.612, 3.394, 6.702], [0.353, 2.418, 8.198], [10.269, 0.332, 6.704], [8.254, 7.881, 8.526], [6.902, 2.779, 10.584], [8.756, 3.938, 7.96], [3.432, 5.638, 8.408], [9.342, 2.672, 8.792], [1.906, 2.201, 10.623], [0.669, 7.693, 13.466], [1.483, 3.247, 13.026], [1.223, 7.095, 11.979], [4.871, 4.586, 10.619], [8.663, 1.65, 12.463], [10.29, 7.128, 11.211], [0.407, 1.832, 6.66], [3.043, 1.366, 8.378], [9.001, 9.326, 8.508], [4.945, 4.82, 6.279], [0.233, 7.231, 5.61], [8.933, 9.429, 11.672], [9.237, 6.753, 6.048], [1.849, 6.278, 10.342], [8.638, 3.799, 6.334], [2.546, 6.866, 9.033], [3.883, 5.871, 6.853], [1.753, 7.31, 6.136], [8.809, 7.837, 11.39], [9.256, 2.22, 16.082], [2.358, 8.304, 11.879], [9.83, 2.774, 5.833], [2.514, 5.866, 5.958], [5.71, 3.415, 8.306], [8.018, 4.12, 12.589], [8.791, 4.511, 13.921], [7.04, 8.724, 6.132], [8.367, 0.924, 15.797], [9.434, 2.919, 10.426], [8.46, 1.379, 8.314], [5.483, 3.319, 9.933], [5.607, 3.436, 17.959], [4.424, 7.41, 6.878], [5.183, 8.716, 13.218], [5.634, 8.903, 5.328], [1.212, 4.677, 13.66], [8.141, 2.855, 11.546], [9.16, 6.843, 7.671], [8.917, 5.226, 5.62], [3.106, 1.376, 9.966], [7.998, 7.424, 10.024], [3.354, 1.25, 6.809], [6.888, 8.104, 7.654], [7.946, 7.162, 12.623], [7.098, 3.296, 6.037], [4.581, 2.198, 6.298], [8.854, 0.055, 7.464], [9.294, 3.27, 14.874], [2.984, 10.396, 10.596], [1.863, 7.658, 7.755], [2.061, 5.783, 12.745], [10.172, 5.173, 13.374], [3.515, 8.912, 10.872], [8.114, 7.74, 5.385], [9.522, 0.936, 23.227], [7.203, 0.748, 17.702], [0.453, 4.286, 18.952], [6.713, 0.934, 23.277], [9.523, 4.438, 23.225], [8.446, 7.871, 19.65], [1.783, 2.685, 21.466], [4.278, 7.934, 23.228], [5.874, 9.719, 17.378], [8.56, 6.3, 17.578], [1.871, 7.967, 17.797], [10.817, 9.683, 22.854], [8.39, 4.388, 19.555], [4.2, 2.569, 19.182], [4.273, 0.941, 23.223], [3.311, 6.37, 17.53], [8.15, 0.936, 21.754], [3.426, 4.495, 19.558], [4.314, 6.184, 21.268], [3.263, 9.716, 17.622], [9.529, 7.937, 23.228], [1.438, 4.987, 15.237], [0.636, 6.337, 17.421], [4.27, 4.438, 23.229], [6.712, 4.434, 23.279], [4.308, 2.692, 21.268], [7.39, 4.657, 17.697], [5.567, 6.185, 22.854], [7.046, 7.891, 17.926], [2.902, 4.436, 21.752], [9.812, 2.655, 19.166], [9.892, 6.18, 19.105], [4.389, 6.352, 19.21], [7.033, 2.685, 21.465], [10.82, 6.185, 22.85], [10.705, 2.07, 16.773], [8.31, 9.576, 17.796], [8.325, 1.002, 19.496], [0.391, 0.982, 19.218], [9.559, 2.684, 21.271], [7.257, 7.272, 14.423], [1.734, 0.808, 17.48], [8.15, 4.436, 21.754], [4.539, 9.794, 19.176], [9.562, 9.684, 21.27], [1.464, 4.436, 23.276], [5.619, 8.109, 19.361], [9.803, 9.622, 19.149], [1.463, 0.934, 23.281], [6.719, 7.937, 23.28], [7.036, 9.684, 21.462], [5.563, 2.686, 22.852], [5.627, 1.047, 19.074], [5.487, 1.694, 16.144], [7.038, 6.186, 21.468], [5.57, 9.684, 22.852], [1.786, 9.686, 21.466], [4.313, 9.682, 21.271], [0.467, 7.904, 19.401], [9.563, 6.187, 21.268], [4.005, 4.15, 15.881], [2.906, 7.936, 21.754], [2.899, 0.936, 21.755], [3.123, 0.847, 19.661], [2.813, 2.527, 17.768], [1.789, 6.187, 21.46], [8.844, 8.334, 15.047], [10.813, 2.684, 22.854], [0.589, 9.584, 17.539], [8.155, 7.936, 21.755], [1.47, 7.934, 23.277], [3.117, 7.986, 19.606], [2.411, 0.514, 15.631], [2.786, 4.324, 11.049], [4.931, 8.997, 11.65], [0.401, 1.722, 12.058], [3.952, 9.374, 14.051], [6.672, 4.087, 15.857], [8.71, 10.135, 13.638], [6.288, 7.285, 16.222], [4.436, -0.112, 15.828], [6.188, 5.929, 18.551], [8.481, 2.789, 17.463], [3.79, 6.41, 15.216], [0.299, 0.275, 13.514], [1.774, 9.439, 14.131], [2.091, 4.515, 17.304], [8.333, 5.66, 14.831], [10.393, 6.851, 15.275], [6.538, 9.361, 13.858], [1.993, 7.935, 15.755]]}, "run_times": ["melt and quench of 2 cells with the learned potential PET-MAD, 64 runs (163 atoms): 2,431 to 6,362 s each on 4 vCPUs (AMD EPYC, Intel Xeon).", "r²SCAN relaxation, 128 runs (163 atoms): 152 to 1,458 s each on 16 vCPUs (AMD EPYC, Intel Xeon).", "HSE06 single point, 4 runs (163 atoms): 861 to 1,273 s each on 16 vCPUs (AMD EPYC, Intel Xeon)."]}